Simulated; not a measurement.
{"formula": "BiFeO3", "space_group": "R3c", "property": "relaxed structure and ground state", "method": {"name": "RPBE", "program": "dft", "in_general": "The crystal is relaxed with density functional theory in a plane-wave PAW code, using RPBE, a GGA functional, with spin. DFT starts from a learned potential's guess (PET-MAD or PET-OMat) where that lies near the starting structure, and from the starting structure too where the guess goes far. A few collinear magnetic orders are tried wherever a moment survives, and the relaxation keeps the starting symmetry unless such an order lowers it. All this is at 0 K, for perfectly ordered crystals, without zero-point energy, spin–orbit coupling, a Hubbard U or long-range dispersion forces.", "caveats": ["Spin–orbit coupling, which is left out, may narrow or close this gap. In our tests on 266 insulators with bismuth, pooled over methods from PBE and r²SCAN to hybrids and G₀W₀, it took 0.45 eV off the gap in the median, and up to 1.7."]}, "structure": {"cell": {"a": 5.682, "c": 14.372}, "sites": [["Bi", "6a", 0, 0, 0], ["Fe", "6a", 0, 0, 0.2188], ["O", "18b", 0.1033, 0.3483, 0.2791]], "relaxed_in": "RPBE", "starting_structure": "a measured one from the Crystallography Open Database", "before_relaxation": {"space_group": "R3c", "cell": {"a": 5.579, "c": 13.869}, "sites": [["Bi", "6a", 0, 0, 0], ["Fe", "6a", 0, 0, 0.2202], ["O", "18b", 0.1136, 0.3514, 0.2852]]}}, "values": {"volume_Å3_per_atom": 13.39, "density_g_per_cm3": 7.76, "formation_energy_eV_per_atom": -1.084, "band_gap_eV": 1.23, "least_direct_gap_eV": 1.23, "magnetic_order": "antiferromagnetic", "net_spin_moment_μB_per_formula_unit": 0.0, "largest_atomic_spin_moment_μB": 3.55}, "measured": ["Measured at 298 K: a = 5.579 Å and c = 13.869 Å (Palewicz et al., Acta Crystallographica B, 2007; COD 2102909). The relaxed volume is 7.5% larger. In the measured cell, the relaxed fractional coordinates put every atom within 0.06 Å of its measured place."], "notes_on_the_results": {"notes": ["Relaxed BiFeO₃: space group R3c, 10 atoms in the primitive cell, 13.39 Å³ per atom, 7.76 g/cm³", "Neighbours: Bi has 6 O (3 at 2.29 and 3 at 2.56 Å). Fe has 6 O (3 at 1.96 and 3 at 2.23 Å) [FeO₆ octahedron, uneven bonds, angles 78 to 102°]. O has 2 Fe at 1.96 and 2.23 Å and 2 Bi at 2.29 and 2.56 Å. The shortest Bi–Fe distance is 3.14 Å.", "Formation energy: −1.084 eV per atom, from rhombohedral Bi (space group R-3m), ferromagnetic bcc Fe (space group Im-3m) and O₂ molecules.", "Magnetism: antiferromagnetic, with no net moment. Spins are opposed in all of the Fe–Fe pairs at 4.06 Å and in none at 5.68 Å. The spins form alternating (001) layers, 2.4 Å apart. The pairs that O bridges at over 140° are Fe–O–Fe at 4.06 Å (152°), all opposed. The moments within atomic spheres, whose radii are about 0.4 of each atom's shortest bond and so grow with it, are Fe ±3.55, O ±0.09 μB.", "This is the lowest state found from seven collinear starts. On the structure relaxed from parallel spins, rougher runs with fewer k-points give the states these energies in meV per Fe, by the share of Fe–Fe pairs that are opposed: this order (all at 4.12 Å and none at 5.72 Å), −261; 2/3 at 4.12 Å and 2/3 at 5.72 Å, −194; half at 4.12 Å and 2/3 at 5.72 Å, −153; half at 4.12 Å and none at 5.72 Å, −143; parallel, 0. With each relaxed and with the full k-points, this state lies 303 meV per Fe below parallel spins. The list leaves out further states, from −113 up.", "Band gap (RPBE): 1.23 eV, direct, at a point near k = (0, 0, 1.29). The conduction bands are as low at a point near k = (0.14, 0.14, 1.29), to within 0.01 eV. Spin–orbit coupling, which is left out, may narrow or close this gap. In our tests on 266 insulators with bismuth, pooled over methods from PBE and r²SCAN to hybrids and G₀W₀, it took 0.45 eV off the gap in the median, and up to 1.7. Here k is in the reciprocal axes of the conventional cell."]}, "run_times": {"this_calculation": ["RPBE single point, 12 runs: from 4 s (10 atoms, 108 k-points, light settings) to 19 s (10 atoms, 400 k-points, spin-polarised) on 4 vCPUs (Intel Xeon), summing to 2.3 min.", "RPBE single point (20 atoms, 64 k-points, spin-polarised, light settings): 7 s on 16 vCPUs (AMD EPYC).", "RPBE relaxation (10 atoms, 7×7×7 k-mesh, spin-polarised, 10 steps): 19 s on 16 vCPUs (Intel Xeon).", "RPBE relaxation (10 atoms, 4×4×4 k-mesh, spin-polarised, 8 steps): 14 s on 4 vCPUs (Intel Xeon).", "RPBE single point with band energies (10 atoms, 7×7×7 k-mesh, bands at 91 k-points, spin-polarised): 13 s on 16 vCPUs (Intel Xeon).", "RPBE single point with band energies (10 atoms, 7×7×7 k-mesh, bands at 48 k-points, spin-polarised): 22 s on 4 vCPUs (Intel Xeon).", "Together these used 22 vCPU-minutes."]}}